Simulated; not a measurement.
{"formula": "NiGa2O4", "space_group": "P4_122", "property": "surface energy and band edges", "of": {"face": "(1 0 0)", "termination": "half a plane of O, with half a plane of Ga2O2 at 0.12 Å and NiGa3O4 at 1.52 Å beneath it as cut"}, "method": {"name": "r²SCAN+U (U = 2.4 eV on Ni) on a slab, with HSE06 for the band edges that are marked so", "program": "dft", "known_error": "Magnets with a gap are untested, and on ten faces of other crystals ionisation energies were on average 0.8 eV too low in r²SCAN and 0.4 eV off in HSE06, and up to 1.7 and 1.1 too low. No slab in those tests had a U."}, "notes": ["The slab was started in the crystal's magnetic order, and no other was tried at the face.", "The band edges are the crystal's own, and leave out the face's states in the gap.", "The moments are sizes, for each element's outermost atoms, however deep those lie. Each is within a sphere whose radius is about 0.4 of its atom's shortest bond, so a change in that bond at the face changes the value by that alone.", "The cut isn't flat, but goes round some atoms.", "The cut breaks 16.6 Ga–O (1.89 to 2.01 Å) and 4.1 Ni–O (2.07 Å) bonds per nm², for the two new faces together.", "With a U, the d or f electrons at a face may have several states, and no other was sought.", "The slab is bare and stoichiometric. A learned potential (PET-OMat) chose its cut and starting positions, from which r²SCAN+U relaxed it, with its middle held. A reconstruction may have been missed.", "The remaining notes are on the crystal's structure and ground state.", "In our tests on oxides of divalent Mn or Ni, the gap in r²SCAN with a U was mostly too narrow, by up to 1.8 eV.", "r²SCAN+U can choose the wrong magnetic order, or give one to a crystal that really has none."], "structure": {"cell": {"a": 5.85, "c": 8.252}, "sites": [["Ni", "4a", 0, 0.2445, 0], ["Ga", "4b", 0.5, 0.242, 0], ["Ga", "4c", 0.2536, 0.2536, 0.375], ["O", "8d", 0.0104, 0.2589, 0.7503], ["O", "8d", 0.259, 0.4862, 0.9901]], "relaxed_in": "r²SCAN+U (U = 2.4 eV on Ni)", "starting_structure": "a calculated one from the Open Quantum Materials Database", "slab": {"atoms": 168, "thickness_A": 17.6, "surface_cell": {"a": 8.25, "b": 11.7, "gamma": 90.0}}}, "values": {"surface_energy_J_per_m2": 1.73, "ionisation_energy_eV": 7.17, "electron_affinity_eV": 4.59, "ionisation_energy_hse06_eV": 7.85, "electron_affinity_hse06_eV": 4.22, "gap_at_face_eV": 2.35, "filled_surface_states_above_valence_top_eV": 0.23, "tensile_surface_stress_averaged_over_directions_N_per_m": -0.5, "outer_atoms_move_out_from_slab_middle_A": {"O": 0.0}, "moment_within_spheres_of_topmost_atoms_μB": {"Ni": 1.65}, "their_moment_within_spheres_in_the_crystal_μB": {"Ni": 1.69}}, "ground_state": {"method": "r²SCAN+U", "program": "dft", "energy_above_hull_meV_per_atom": 0, "magnetic_order": "antiferromagnetic"}, "run_times": {"this_property": ["The learned potential PET-OMat, first guess at the structure, which DFT may not use (56 atoms): 9 s on 4 vCPUs (Intel Xeon).", "The learned potential PET-OMat, screening and relaxations of candidate slabs, 6 runs: from 9 s (at most 96 atoms) to 8.6 min (at most 200 atoms, 6 faces) on 16 vCPUs, summing to 16 min.", "r²SCAN+U relaxation in a fixed cell, 8 runs (4 k-points, spin-polarised, cell with vacuum): from 98 s (112 atoms, 5 steps) to 5.8 min (168 atoms, 3 steps) on 16 vCPUs, summing to 29 min.", "r²SCAN+U single point, 15 runs (spin-polarised): from 12 s (56 atoms, 3×3×3 k-mesh) to 7.2 min (112 atoms, 9 k-points, cell with vacuum) on 16 vCPUs, summing to 43 min.", "r²SCAN+U single point with band energies, 5 runs (spin-polarised): from 53 s (56 atoms, 3×3×3 k-mesh, bands at 1 k-point) to 20 min (168 atoms, 9 k-points, bands at 20 k-points, cell with vacuum) on 16 vCPUs, summing to 57 min.", "HSE06 single point with band energies (56 atoms, 8 k-points, bands at 1 k-point, spin-polarised): 79 s on 32 vCPUs (Intel Xeon).", "HSE06 single point, 4 runs (112 atoms, 4 k-points, spin-polarised, cell with vacuum): 6.6 to 24 min each on 16 vCPUs, summing to 68 min.", "Together these used 57 vCPU-hours.", "These runs were for 4 cuts of its faces together."]}}